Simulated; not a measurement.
{"formula": "Yb2Ag7", "space_group": "Cmcm", "property": "relaxed structure and formation energy", "method": {"name": "r²SCAN", "program": "dft", "known_error": "On alloys and other crystals with few anions or none in our tests, it missed measured formation enthalpies by 0.05 eV per atom and volumes by 1.5% on average. Its competing phases and elements may have used any of our builds. Put on one zero, their energies agreed within 0.13 meV per atom in nine of ten, but about one magnetic run in fifty ended in another state."}, "notes": ["A learned potential took the relaxation's first steps, and DFT finished it. No distortion of lower symmetry was looked for, except any that an order of spins or orbitals brings, so the crystal may be unstable against one.", "The hull is built from a list of measured and predicted phases of these elements, in the same method. Most of those were relaxed by a learned potential and then loosely by DFT, which in a few left the potential's cell as it was.", "In our tests the cohesive energies of 22 transition metals missed by 0.4 eV per atom on average, and a compound carries its elements' errors in proportion.", "The states at the Fermi level are averaged over about 0.1 eV.", "A label such as Ag1 counts that element's sites, in the structure's order.", "The formation energy is relative to fcc Yb and fcc Ag.", "Our list of phases has no other structure of this formula, so none was compared.", "r²SCAN binds trivalent Yb too weakly, by about 0.6 eV for each Yb atom beyond its usual error, and divalent YbCl₂ by 0.4, in our tests against measurement. It also puts Yb's filled 4f levels too high, which narrows the gap of a compound of divalent Yb or closes it."], "values": {"formation_energy_eV_per_atom": -0.233, "energy_above_hull_meV_per_atom": 0, "cohesive_energy_eV_per_atom": 2.91, "band_gap_eV": 0.0, "states_at_fermi_level_per_eV_per_atom": 0.57, "unenhanced_sommerfeld_coefficient_mJ_per_K2_per_mol_of_atoms": 1.35, "density_g_per_cm3": 10.11, "volume_Å3_per_atom": 20.1, "magnetic_order": "none", "formation_energy_with_spin_orbit_eV_per_atom": -0.235, "band_gap_with_spin_orbit_eV": 0.0, "states_at_fermi_level_with_spin_orbit_per_eV_per_atom": null, "dimensions_of_bonding": 3, "is_polar": false, "nearest_neighbours_Å": {"Ag–Ag": 2.72, "Yb–Ag": 3.17}, "neighbours": {"Yb": "14 Ag at 3.17 to 3.35 Å and 2 Yb at 3.77 and 3.79 Å", "Ag1": "8 Ag (2 at 2.72, 2 at 2.73 and 4 at 2.88 Å) and 4 Yb (2 at 3.31 and 2 at 3.35 Å) [icosahedron]", "Ag2": "8 Ag at 2.72 to 2.93 Å and 4 Yb (2 at 3.31 and 2 at 3.32 Å) [icosahedron]", "Ag3": "8 Ag at 2.80 to 3.20 Å and 4 Yb at 3.17 to 3.23 Å"}, "lowest_mixture_of_other_formulas": [{"formula": "YbAg4", "space_group": "I4/m", "share_of_atoms": 0.833, "formation_energy_eV_per_atom": -0.184, "structure_is_by_analogy": true}, {"formula": "YbAg2", "space_group": "Imma", "share_of_atoms": 0.167, "formation_energy_eV_per_atom": -0.304, "structure_is_from": "the Materials Project"}], "energy_above_that_mixture_meV_per_atom": -29}, "structure": {"cell": {"a": 9.409, "b": 5.49, "c": 14.01}, "sites": [["Yb", "8f", 0, 0.1799, 0.1155], ["Ag", "4c", 0, 0.6747, 0.25], ["Ag", "8g", 0.2491, 0.9247, 0.25], ["Ag", "16h", 0.1625, 0.325, 0.5754]], "relaxed_in": "r²SCAN", "before_relaxation": {"source": "a calculated one from the Materials Project", "space_group": "Cmcm", "cell": {"a": 9.532, "b": 5.54, "c": 14.179}, "sites": [["Yb", "8f", 0, 0.1791, 0.1155], ["Ag", "4c", 0, 0.6704, 0.25], ["Ag", "8g", 0.2488, 0.9216, 0.25], ["Ag", "16h", 0.1634, 0.3273, 0.5758]]}}, "notes_on_the_results": {"notes": ["The values with spin–orbit coupling rest on a further run, with no atom moved. All the others leave it out. The states vary steeply with energy near the Fermi level, so their average can be far from the density at that level itself.", "The relaxed crystal is itself among the listed phases, one from the Materials Project, and the Materials Project or the COD lists a sample in its space group.", "No lower state came from starting with parallel or opposed spins."]}, "run_times": {"relaxation_and_ground_state": ["r²SCAN single point, 2 runs (18 atoms): 39 s (96 k-points, light settings) and 78 s (32 k-points, spin-polarised) on 4 vCPUs (Intel Xeon).", "r²SCAN single point, 9 runs: from 16 s to 56 s (both of those: 18 atoms, 96 k-points, spin-polarised, light settings) on 16 vCPUs (Intel Xeon), summing to 5.6 min.", "r²SCAN relaxation (18 atoms, 147 k-points, 5 steps): 37 s on 16 vCPUs (Intel Xeon).", "r²SCAN single point with band energies (18 atoms, 147 k-points, bands at 111 k-points): 46 s on 16 vCPUs (Intel Xeon).", "r²SCAN single point with density of states (18 atoms, 54 k-points, 432-point k-mesh for the density of states): 48 s on 16 vCPUs (Intel Xeon).", "r²SCAN+SOC single point with density of states (18 atoms, 54 k-points, 432-point k-mesh for the density of states): 2.3 min on 16 vCPUs (Intel Xeon).", "Together these used 2.8 vCPU-hours."]}}